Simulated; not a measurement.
{"series": "The ions of ScHₙ, in the gas", "what_changes": "the number of H ligands, n", "about": "These values are gathered from the members' own records, and the series may have further members that aren't given here. A pair of members is compared in the methods that have both. The methods disagree on it if two put it in opposite orders, each by more than any stated margin, and it's otherwise too close to tell if one is within that margin. Signs are counted likewise. A percentage is null where the mean size is within the margin. Agreement between methods doesn't show that they're right.", "quantities": [{"quantity": "the vertical ionisation energy, in eV", "methods_and_checks": ["Single points in PySCF, in a triple-zeta basis with diffuse functions (quadruple zeta for CCSD(T)), on ωB97X-D3(BJ) structures, with a shared spin–orbit shift and, unless the value is vertical, zero-point energy. A member may never have been made. The check that follows covers only the members that are marked as within it. On 24 measured vertical ionisation energies of transition metals' compounds (d⁰ and d¹⁰ halides and oxides, metallocenes and two carbonyls), ωB97M-V is off by a mean of 0.22 eV (2.3%), which passes the limit of 5% that was set beforehand, as do its trends."], "members": [{"member": "ScH", "note": "The methods disagree on the spin of ScH: the triplet is lower in PBE0-D3(BJ) and r²SCAN-D4, by up to 0.02 eV. The relaxed ScH is taken as the singlet in every method. The lowest state of ScH⁺ at the neutral's structure differs from the neutral's by more than one electron's orbital, so a spectrum's first strong band may be another's. Its own record has more doubts.", "ωB97M-V": 6.21, "PBE0-D3(BJ)": 6.22, "r²SCAN-D4": 6.34, "B2GP-PLYP-D3(BJ)": 6.25, "CCSD(T)": 6.45}, {"member": "ScH2", "ωB97M-V": 6.85, "PBE0-D3(BJ)": 6.88, "r²SCAN-D4": 6.85, "B2GP-PLYP-D3(BJ)": 6.88, "CCSD(T)": 6.83}, {"member": "ScH3", "ωB97M-V": 10.1, "PBE0-D3(BJ)": 9.81, "r²SCAN-D4": 9.69, "B2GP-PLYP-D3(BJ)": 10.01, "CCSD(T)": 10.13}], "agreement": {"margin": 0.05, "all methods": {"on_each_member's_sign": {"agree": 3, "disagree": 0}, "on_each_pair's_order": {"agree": 3, "disagree": 0}}, "PBE0-D3(BJ) against ωB97M-V": {"on_each_member's_sign": {"agree": 3, "disagree": 0}, "on_each_pair's_order": {"agree": 3, "disagree": 0}, "mean_difference": -0.0833, "mean_absolute_difference_as_percent_of_the_mean_size": 1.4, "mean_absolute_difference_in_changes_between_members_as_percent_of_their_mean_size": 8.2}, "r²SCAN-D4 against ωB97M-V": {"on_each_member's_sign": {"agree": 3, "disagree": 0}, "on_each_pair's_order": {"agree": 3, "disagree": 0}, "mean_difference": -0.0933, "mean_absolute_difference_as_percent_of_the_mean_size": 2.3, "mean_absolute_difference_in_changes_between_members_as_percent_of_their_mean_size": 13.9}, "B2GP-PLYP-D3(BJ) against ωB97M-V": {"on_each_member's_sign": {"agree": 3, "disagree": 0}, "on_each_pair's_order": {"agree": 3, "disagree": 0}, "mean_difference": -0.00667, "mean_absolute_difference_as_percent_of_the_mean_size": 0.7, "mean_absolute_difference_in_changes_between_members_as_percent_of_their_mean_size": 3.3}, "CCSD(T) against ωB97M-V": {"on_each_member's_sign": {"agree": 3, "disagree": 0}, "on_each_pair's_order": {"agree": 3, "disagree": 0}, "mean_difference": 0.0833, "mean_absolute_difference_as_percent_of_the_mean_size": 1.3, "mean_absolute_difference_in_changes_between_members_as_percent_of_their_mean_size": 6.7}}}, {"quantity": "the adiabatic ionisation energy, in eV", "methods_and_checks": ["Single points in PySCF, in a triple-zeta basis with diffuse functions (quadruple zeta for CCSD(T)), on ωB97X-D3(BJ) structures, with a shared spin–orbit shift and, unless the value is vertical, zero-point energy. A member may never have been made. Each ion has the lowest form that any start reached. Other isomers weren't searched for, and may lie lower. The check that follows covers only the members that are marked as within it. On 23 measured adiabatic ionisation energies of transition metals' compounds (small oxides, carbonyls, Cp compounds and three monofluorides), ωB97M-V is off by a mean of 0.22 eV (2.9%), which passes the limit of 5% that was set beforehand, as do its trends."], "members": [{"member": "ScH", "note": "The methods disagree on the spin of ScH: the triplet is lower in PBE0-D3(BJ) and r²SCAN-D4, by up to 0.02 eV. The relaxed ScH is taken as the singlet in every method. In ωB97M-V, ScH is a mixture of spins (⟨S²⟩ is 0.34, against 0.00 for a pure singlet), and no energy is corrected for that.", "ωB97M-V": 6.22, "PBE0-D3(BJ)": 6.23, "r²SCAN-D4": 6.34, "B2GP-PLYP-D3(BJ)": 6.26, "CCSD(T)": 6.46}, {"member": "ScH2", "note": "The methods disagree on the spin of ScH2⁺: the triplet is lower in PBE0-D3(BJ), by up to 0.02 eV. The relaxed ScH2⁺ is taken as the singlet in every method.", "ωB97M-V": 6.69, "PBE0-D3(BJ)": 6.74, "r²SCAN-D4": 6.72, "B2GP-PLYP-D3(BJ)": 6.74, "CCSD(T)": 6.7}, {"member": "ScH3", "note": "ScH3⁺ has 1 new H–H contact at a bonding distance (0.76 Å). So this value isn't comparable with an intact ion's.", "ωB97M-V": 7.25, "PBE0-D3(BJ)": 7.2, "r²SCAN-D4": 7.27, "B2GP-PLYP-D3(BJ)": 7.29, "CCSD(T)": 7.48}], "agreement": {"margin": 0.05, "all methods": {"on_each_member's_sign": {"agree": 3, "disagree": 0}, "on_each_pair's_order": {"agree": 3, "disagree": 0}}, "PBE0-D3(BJ) against ωB97M-V": {"on_each_member's_sign": {"agree": 3, "disagree": 0}, "on_each_pair's_order": {"agree": 3, "disagree": 0}, "mean_difference": 0.00333, "mean_absolute_difference_as_percent_of_the_mean_size": 0.5, "mean_absolute_difference_in_changes_between_members_as_percent_of_their_mean_size": 9.7}, "r²SCAN-D4 against ωB97M-V": {"on_each_member's_sign": {"agree": 3, "disagree": 0}, "on_each_pair's_order": {"agree": 3, "disagree": 0}, "mean_difference": 0.0567, "mean_absolute_difference_as_percent_of_the_mean_size": 0.8, "mean_absolute_difference_in_changes_between_members_as_percent_of_their_mean_size": 9.7}, "B2GP-PLYP-D3(BJ) against ωB97M-V": {"on_each_member's_sign": {"agree": 3, "disagree": 0}, "on_each_pair's_order": {"agree": 3, "disagree": 0}, "mean_difference": 0.0433, "mean_absolute_difference_as_percent_of_the_mean_size": 0.6, "mean_absolute_difference_in_changes_between_members_as_percent_of_their_mean_size": 1.0}, "CCSD(T) against ωB97M-V": {"on_each_member's_sign": {"agree": 3, "disagree": 0}, "on_each_pair's_order": {"agree": 3, "disagree": 0}, "mean_difference": 0.16, "mean_absolute_difference_as_percent_of_the_mean_size": 2.4, "mean_absolute_difference_in_changes_between_members_as_percent_of_their_mean_size": 22.3}}}, {"quantity": "the adiabatic electron affinity, in eV", "methods_and_checks": ["Single points in PySCF, in a triple-zeta basis with diffuse functions (quadruple zeta for CCSD(T)), on ωB97X-D3(BJ) structures, with a shared spin–orbit shift and, unless the value is vertical, zero-point energy. A member may never have been made. Each ion has the lowest form that any start reached. Other isomers weren't searched for, and may lie lower. The check that follows covers only the members that are marked as within it. On 36 measured adiabatic electron affinities of transition metals' compounds (mostly oxides and carbonyls, with only two halides), ωB97M-V is off by a mean of 0.20 eV (9.8%), which passes the limit of 12% that was set beforehand, as do its trends."], "members": [{"member": "ScH", "note": "The methods disagree on the spin of ScH: the triplet is lower in PBE0-D3(BJ) and r²SCAN-D4, by up to 0.02 eV. The relaxed ScH is taken as the singlet in every method. In ωB97M-V, ScH is a mixture of spins (⟨S²⟩ is 0.34, against 0.00 for a pure singlet), and no energy is corrected for that.", "ωB97M-V": 0.63, "PBE0-D3(BJ)": 0.74, "r²SCAN-D4": 0.71, "B2GP-PLYP-D3(BJ)": 0.65, "CCSD(T)": 0.69}, {"member": "ScH2", "note": "In ωB97M-V, ScH2⁻ is a mixture of spins (⟨S²⟩ is 0.46, against 0.00 for a pure singlet), and no energy is corrected for that.", "ωB97M-V": 0.65, "PBE0-D3(BJ)": 0.77, "r²SCAN-D4": 0.83, "B2GP-PLYP-D3(BJ)": 0.64, "CCSD(T)": 0.84}, {"member": "ScH3", "ωB97M-V": 0.9, "PBE0-D3(BJ)": 0.94, "r²SCAN-D4": 1.0, "B2GP-PLYP-D3(BJ)": 0.81, "CCSD(T)": 0.8}], "agreement": {"margin": 0.05, "all methods": {"on_each_member's_sign": {"agree": 3, "disagree": 0}, "on_each_pair's_order": {"agree": 1, "disagree": 0, "too_close_to_tell": 2}}, "PBE0-D3(BJ) against ωB97M-V": {"on_each_member's_sign": {"agree": 3, "disagree": 0}, "on_each_pair's_order": {"agree": 2, "disagree": 0, "too_close_to_tell": 1}, "mean_difference": 0.09, "mean_absolute_difference_as_percent_of_the_mean_size": 12.4, "mean_absolute_difference_in_changes_between_members_as_percent_of_their_mean_size": 29.6}, "r²SCAN-D4 against ωB97M-V": {"on_each_member's_sign": {"agree": 3, "disagree": 0}, "on_each_pair's_order": {"agree": 2, "disagree": 0, "too_close_to_tell": 1}, "mean_difference": 0.12, "mean_absolute_difference_as_percent_of_the_mean_size": 16.5, "mean_absolute_difference_in_changes_between_members_as_percent_of_their_mean_size": 37.0}, "B2GP-PLYP-D3(BJ) against ωB97M-V": {"on_each_member's_sign": {"agree": 3, "disagree": 0}, "on_each_pair's_order": {"agree": 2, "disagree": 0, "too_close_to_tell": 1}, "mean_difference": -0.0267, "mean_absolute_difference_as_percent_of_the_mean_size": 5.5, "mean_absolute_difference_in_changes_between_members_as_percent_of_their_mean_size": 40.7}, "CCSD(T) against ωB97M-V": {"on_each_member's_sign": {"agree": 3, "disagree": 0}, "on_each_pair's_order": {"agree": 1, "disagree": 0, "too_close_to_tell": 2}, "mean_difference": 0.05, "mean_absolute_difference_as_percent_of_the_mean_size": 16.1, "mean_absolute_difference_in_changes_between_members_as_percent_of_their_mean_size": 107.4}}}, {"quantity": "the peak of the total cross section for ionisation by electrons, in Å²", "methods_and_checks": ["The binary-encounter-Bethe (BEB) model, on PySCF's Hartree–Fock orbitals with its threshold moved to DFT's ionisation energy, or on G₀W₀'s levels from ωB97X-D3(BJ). Both have core potentials beyond Ne. On 1 measured peak cross section of a transition metal's compound, BEB on Hartree–Fock's levels is off by 0.30 Å² (2.0%), but that is too few to judge."], "members": [{"member": "ScH", "note": "The methods disagree on the spin of ScH: the triplet is lower in PBE0-D3(BJ) and r²SCAN-D4, by up to 0.02 eV. The relaxed ScH is taken as the singlet in every method. In ωB97M-V, ScH is a mixture of spins (⟨S²⟩ is 0.34, against 0.00 for a pure singlet), and no energy is corrected for that.", "BEB on Hartree–Fock's levels": 6.33, "BEB on G₀W₀'s levels": 6.16}, {"member": "ScH2", "BEB on Hartree–Fock's levels": 5.75, "BEB on G₀W₀'s levels": 6.08}, {"member": "ScH3", "BEB on Hartree–Fock's levels": 5.88, "BEB on G₀W₀'s levels": 5.87}], "agreement": {"BEB on G₀W₀'s levels against BEB on Hartree–Fock's levels": {"on_each_member's_sign": {"agree": 3, "disagree": 0}, "on_each_pair's_order": {"agree": 2, "disagree": 1}, "mean_difference": 0.05, "mean_absolute_difference_as_percent_of_the_mean_size": 2.8, "mean_absolute_difference_in_changes_between_members_as_percent_of_their_mean_size": 86.2}}}, {"quantity": "the mean static electronic polarisability, in Å³", "methods_and_checks": ["ωB97M-V without its VV10 term, in PySCF, with all electrons in x2c-TZVPPall and diffuse functions. The polarisability is the electronic part alone, from the dipole in small static fields. The check that follows covers only the members that are marked as within it. On 16 measured polarisabilities (of hydrides, halides, three metallocenes and OsO4), ωB97M-V is off by a mean of 0.31 Å³ (3.6%), which passes the limit of 6% that was set beforehand, as do its trends."], "members": [{"member": "ScH", "note": "The methods disagree on the spin of ScH: the triplet is lower in PBE0-D3(BJ) and r²SCAN-D4, by up to 0.02 eV. The relaxed ScH is taken as the singlet in every method. In ωB97M-V, ScH is a mixture of spins (⟨S²⟩ is 0.34, against 0.00 for a pure singlet), and no energy is corrected for that.", "ωB97M-V": 15.0}, {"member": "ScH2", "ωB97M-V": 13.4}, {"member": "ScH3", "ωB97M-V": 6.77}]}]}